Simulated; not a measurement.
{"formula": "Sr2CdSnCl8", "space_group": "P2/m", "property": "effective masses", "method": {"name": "r²SCAN+rVV10 without spin–orbit coupling or phonons, as the bare bands' conductivity masses, averaged over each edge's carriers at 300 K", "program": "The DFT code and BoltzTraP2 26.3.1", "known_error": "In our tests against HSE06 with spin–orbit coupling, r²SCAN's mean masses were 8% off for the electrons of 12 semiconductors and 13% off for the holes of nine, which were mostly too light."}, "notes": ["A carrier's mass is the harmonic mean over directions.", "The distance to the next band is the least at one k-point, among the states within 0.1 eV of the edge.", "Spin–orbit coupling on its heavy atoms can change the masses markedly.", "Coordinates of k are in the reciprocal axes of the conventional cell.", "The remaining notes are on the crystal's structure and ground state.", "The gap of a halide in r²SCAN+rVV10 is typically 25 to 35% too narrow, by our tests."], "structure": {"cell": {"a": 6.34, "b": 8.587, "c": 6.481, "beta": 90.55}, "sites": [["Sr", "2i", 0, 0.2434, 0], ["Cd", "1g", 0.5, 0, 0.5], ["Sn", "1h", 0.5, 0.5, 0.5], ["Cl", "2m", 0.2616, 0, 0.165], ["Cl", "2n", 0.2497, 0.5, 0.1426], ["Cl", "4o", 0.2678, 0.2336, 0.641]], "relaxed_in": "r²SCAN+rVV10", "starting_structure": "a calculated one from the Alexandria database"}, "values": {"electron_mass_mₑ": 1.1, "electron_masses_by_direction_mₑ": {"along b": 0.49, "at 10° from c": 1.5, "at 10° from the normal to the bc plane": 12}, "electron_density_of_states_mass_mₑ": 2.0, "effective_density_of_conduction_states_at_300_K_per_cm3": 7.3e+19, "conduction_bottom_at": "zone-boundary point k = (0.5, 0, 0)", "distance_to_the_next_conduction_band_eV": 0.17, "hole_mass_mₑ": 1.5, "hole_masses_by_direction_mₑ": {"at 2° from [101]": 0.99, "along b": 1.2, "at 4° from [10−1]": 6.0}, "hole_density_of_states_mass_mₑ": 1.8, "effective_density_of_valence_states_at_300_K_per_cm3": 5.9e+19, "valence_top_at": "zone-boundary point k = (0.5, 0.5, 0)", "distance_to_the_next_valence_band_eV": 1.3}, "ground_state": {"method": "r²SCAN+rVV10", "program": "dft", "energy_above_hull_meV_per_atom": 75, "magnetic_order": "none"}, "run_times": {"this_property": ["r²SCAN+rVV10 single point with band energies, 6 runs (12 atoms, 36 k-points): from 9 s (bands at 131 k-points) to 37 s (bands at 320 k-points) on 16 vCPUs (Intel Xeon), summing to 2.1 min.", "BoltzTraP2, band interpolation and Boltzmann transport (12 atoms, 3 bands, 684 irreducible k-points): 15 s on 4 vCPUs (AMD EPYC).", "Together these used 34 vCPU-minutes."]}}